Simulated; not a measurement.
{"formula": "YAu6Zn6", "space_group": "P6/mmm", "property": "Mössbauer parameters", "of": {"nucleus": "197Au"}, "method": {"name": "r²SCAN", "program": "dft", "known_error": "Those of linear gold(I) were 11 to 38% too small, and those of square-planar gold(III) up to 1.9 mm/s off, most of all where the measured one is near zero."}, "notes": ["Spin–orbit coupling is left out, which can move the gradients at and beside Au. In our tests it moved some heavy elements' by next to nothing, and Bi's in Bi₂Se₃ by over half.", "The line was fitted to shifts from −1.47 to +2.45 mm/s, so one outside that range may be further off."], "caution": "Some of these results are doubtful; see the notes after them.", "values": {"sites": {"Au1": {"isomer_shift_mm_per_s": null, "quadrupole_splitting_mm_per_s": -0.34, "Vzz_1e21_V_per_m2": -3.23, "asymmetry": 0, "Vzz_axis": "along c"}, "Au2": {"isomer_shift_mm_per_s": null, "quadrupole_splitting_mm_per_s": -1.15, "Vzz_1e21_V_per_m2": -10.9, "asymmetry": 0, "Vzz_axis": "along c"}, "Au3": {"isomer_shift_mm_per_s": null, "quadrupole_splitting_mm_per_s": 1.08, "Vzz_1e21_V_per_m2": 10.2, "asymmetry": 0, "Vzz_axis": "along c (along its bonds to Au and Y)"}}}, "structure": {"cell": {"a": 5.299, "c": 8.908}, "sites": [["Y", "1a", 0, 0, 0], ["Au", "2c", "1/3", "2/3", 0], ["Au", "2d", "1/3", "2/3", 0.5], ["Au", "2e", 0, 0, 0.3352], ["Zn", "6i", 0.5, 0, 0.2511]], "relaxed_in": "r²SCAN", "starting_structure": "a calculated one from the Alexandria database"}, "ground_state": {"method": "r²SCAN", "program": "dft", "energy_above_hull_meV_per_atom": 0, "magnetic_order": "none"}, "notes_on_the_results": {"notes": ["The parameters are for atoms at rest. Velocities are for the γ ray of 77.3 keV. The splitting has the sign of eQVzz, for the ground level's tabulated quadrupole moment Q of +547 mb (Stone, IAEA, INDC(NDS)-0833, 2021). A site's number counts its element's sites in the structure's order.", "At Au1 the isomer shift comes out as +3.38 mm/s.", "At Au1, a coarser mesh of k-points changes the quadrupole splitting by 0.03 mm/s.", "At Au2 the isomer shift comes out as +1.67 mm/s.", "At Au3 the isomer shift comes out as +3.27 mm/s.", "By Löwdin's projections in the DFT code, Au1's d orbitals hold 9.69 electrons, and dxy + dx²−y² − (dxz + dyz)/2 − dz² is −0.01, with z along the axis of Vzz; Au2's d orbitals hold 9.80 electrons, and dxy + dx²−y² − (dxz + dyz)/2 − dz² is +0.05, with z along the axis of Vzz; Au3's d orbitals hold 9.76 electrons, and dxy + dx²−y² − (dxz + dyz)/2 − dz² is +0.02, with z along the axis of Vzz. These counts move charge from anions to cations, so they compare only between sites with like neighbours, and to about 0.03 electron. A positive imbalance makes Vzz more positive, but uneven p orbitals, which aren't counted, often outweigh it.", "The isomer shift is against a source in Pt, from the density at the nucleus by a straight line that is fitted to the measured shifts of 12 sites. It misses those by nearly a fifth of their range, so the shift isn't given as a value."]}, "run_times": {"this_property": ["r²SCAN single point with electric field gradients (13 atoms, 1,008 k-points): 47 s on 4 vCPUs (Intel Xeon).", "r²SCAN single point with electric field gradients on a coarser k-mesh as a check (13 atoms, 600 k-points): 23 s on 4 vCPUs (Intel Xeon).", "r²SCAN single point (13 atoms, 600 k-points): 37 s on 4 vCPUs (AMD EPYC).", "Together these used 7.1 vCPU-minutes."]}}